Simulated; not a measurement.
{"formula": "Na2AgBr3", "space_group": "Immm", "property": "electric field gradients and quadrupole couplings", "method": {"name": "r²SCAN+rVV10", "program": "dft", "known_error": "In our tests on 74 crystals, 83 quadrupole couplings of various elements lay typically 10% from the measured ones, and within 25% four times in five, though small ones can be far off."}, "notes": ["The gradients are for atoms at rest. Vzz is the tensor's principal value of largest size. A coupling is the size of eQVzz/h, for the isotope's tabulated quadrupole moment Q (Stone, IAEA, INDC(NDS)-0833, 2021). A site's number counts its element's sites in the structure's order.", "The remaining notes are on the crystal's structure and ground state.", "r²SCAN+rVV10 puts Cu's and Ag's filled d levels too high, so such a compound's gap is typically 1 to 2 eV too narrow, and can close."], "structure": {"cell": {"a": 4.144, "b": 5.838, "c": 12.333}, "sites": [["Na", "4i", 0, 0, 0.3339], ["Ag", "2a", 0, 0, 0], ["Br", "2d", 0.5, 0, 0.5], ["Br", "4j", 0.5, 0, 0.1632]], "relaxed_in": "r²SCAN+rVV10", "starting_structure": "a calculated one from the Alexandria database"}, "values": {"sites": {"Na": {"Vzz_1e21_V_per_m2": -0.047, "asymmetry": 0.01, "isotope": "23Na", "quadrupole_coupling_size_MHz": 0.117, "highest_NQR_line_MHz": 0.059}, "Ag": {"Vzz_1e21_V_per_m2": 0.72, "asymmetry": 0.78}, "Br1": {"Vzz_1e21_V_per_m2": 9.74, "asymmetry": 0.03, "Vzz_axis": "along b (towards a neighbouring Ag)", "isotope": "79Br", "quadrupole_coupling_size_MHz": 72.7, "highest_NQR_line_MHz": 36.3}, "Br2": {"Vzz_1e21_V_per_m2": -5.29, "asymmetry": 0.31, "Vzz_axis": "along b (towards a neighbouring Na)", "isotope": "79Br", "quadrupole_coupling_size_MHz": 39.5, "highest_NQR_line_MHz": 20.1}}}, "ground_state": {"method": "r²SCAN+rVV10", "program": "dft", "energy_above_hull_meV_per_atom": 10, "magnetic_order": "none"}, "notes_on_the_results": {"notes": ["By Löwdin's projections, Br1's p orbital along the axis of Vzz holds 1.85 electrons, and the two across it 1.92 each on average; Br2's p orbital along the axis of Vzz holds 1.92 electrons, and the two across it 1.88 each on average. These counts move charge from anions to cations, so they compare only between sites with like neighbours, and to about 0.03 electron. In our tests an imbalance of under 0.2 electron followed the gradient poorly."]}, "run_times": {"this_property": ["r²SCAN+rVV10 single point with electric field gradients (6 atoms, 243 k-points): 11 s on 4 vCPUs (Intel Xeon).", "r²SCAN+rVV10 single point (6 atoms, 243 k-points): 17 s on 4 vCPUs (Intel Xeon).", "Together these used 1.9 vCPU-minutes."]}}